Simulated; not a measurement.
{"film": "amorphous In–Ga–Zn oxide (In:Ga:Zn = 1:3:6)", "defect": "an oxygen vacancy", "method": "Plane-wave PAW DFT in VASP 6.6.1, with the potentials In_d, Ga_d_GW, Zn, O and H, at 450 eV, in a periodic amorphous cell of about 72 metal atoms, made self-consistent at the one k-point (¼, ¼, ¼). Each run begins with a rough one in PBEsol, which in a charged cell gives a BRMIX warning, as it starts from neutral atoms. Every run is a single point at a structure that r²SCAN relaxed in our DFT code, in a cell that a learned potential had quenched. A defect's structure is a minimum from a search about one site. It needn't be the lowest there, nor its charge the stable one. The cell has one defect for about 100 O, and a uniform background cancels any charge. Its O are matched to the perfect film's by the least movement, which also names any vacant site, and a distance from the defect is from the nearest of that site and its H. The O K edge is the absorption of X-rays by one O's 1s electron, in the dipole approximation, as the mean of three polarisations. The cell is made self-consistent, without spin, with a whole 1s electron or half of one taken from that O and from the cell, in the meta-GGA r²SCAN or LAK. With that density held, the empty levels are found at four special k-points. A line's energy is its level, plus the cost in total energy of the whole hole in the same functional, plus one constant for each method, which puts crystalline ZnO's highest peak at 537.6 eV, the median of seven published spectra, which span 1.1 eV. Lines are Gaussians, 1 eV wide at half height, and there are no vibrations or excitations of a second electron. Everything is for 528 to 548 eV. The edge is where the cross-section first reaches 0.25 Mb, the mean energy is weighted by it, and a peak is a maximum that stands out by 3% of the highest. An initial-state shift is the depth of r²SCAN's 1s level with no hole, less the mean in the perfect cell. For that, the levels of the half of the atoms that lie furthest from the defect are aligned with the perfect cell's. The O is the hydroxyl's, or at a vacancy the one within 4 Å whose level the vacancy changes most, up or down. It's compared with the O at the same site of the perfect film. A film's spectrum would be the mean over all its O. In, Ga and Zn count as bonded to O within 2.65, 2.35 and 2.5 Å, and to H within 2.45, 2.2 and 2.25, and H to O within 1.3.", "film's_making": "The film is modelled by 8 cubic, periodic and stoichiometric cells of 154 atoms, with no surface and no hydrogen of their own. A learned potential cooled each from a melt, at 10 K/ps from 1,900 to 700 K, at no pressure. r²SCAN relaxed the cells to zero pressure, though a cube keeps a shear stress of about 1 GPa, and aged them: it put a vacancy (neutral, and +2) or a proton at each O, or a hydride beside each metal atom, relaxed, undid that and relaxed again, and kept any form that was over 0.04 eV lower with no O–O or metal–metal bond. A wider search can still find lower ones. A sputtered or ALD film isn't made so, and its structure may differ.", "known_errors": "At three sites in r²SCAN with a whole hole, a 3×3×3 mesh in place of the four k-points changed the cross-section by 1% on average, and moved the edge and peaks by at most 0.1 eV, though a faint peak can come or go. No larger cell was tried, and no second code has repeated a spectrum.", "lab_check": "Six measured peaks of crystalline β-Ga₂O₃, In₂O₃ and Mg(OH)₂ were compared with our nearest ones. On the scale that we had fixed beforehand, from the highest peaks of ZnO and MgO, r²SCAN's with a whole hole were 1.0 eV off on average, or 30% of the peaks' spacing, which misses our bar of 15%. That matched different peaks of MgO, so after seeing the spectra we set the scale here on ZnO alone. On it the miss is 0.5 eV (15%) with a whole hole in either functional, which is no fresh test. Half a hole does as well on the oxides, but gives no separate first peak in the hydroxide. The heights weren't checked, and we found no measured spectrum of a film like these or of a defect.", "series": "O K edges: oxygen vacancies in amorphous In–Ga–Zn oxide (In:Ga:Zn = 1:3:6)", "cell": {"name": "cell 5, site 132", "atoms_with_no_defect": "In7 Ga21 Zn42 O84", "side_Å": 12.36, "film's_density_g/cm³": 5.44}, "charge": "0", "metals_about_the_vacant_site_in_the_perfect_film": "InGaZn2", "atoms_within_4_Å_of_the_defect_or_described_below,_by_their_numbers_in_this_cell,_xyz_in_Å": "the vacant site: 0.00 0.00 0.00; Zn 63: 0.09 -0.12 1.57; Zn 48: 1.02 -1.21 -0.54; In 6: 0.55 1.49 -1.54; Ga 26: -2.30 0.60 -0.21; O 82: -1.40 0.79 -1.88; O 148: -1.93 0.54 1.61; Zn 68: -1.43 -2.35 0.20; O 116: 1.56 -0.52 -2.32; O 81: 2.19 1.88 -0.27; O 109: -2.77 -1.15 -0.57; O 114: 0.12 -2.98 -0.87; O 75: 0.43 1.66 2.60; O 98: -0.27 3.22 -0.33; O 96: 0.14 -1.10 3.29; Zn 65: 1.84 2.55 1.55; O 137: 2.68 -0.97 2.15; O 117: 2.83 -2.40 -0.42; Zn 62: -2.52 -0.69 -2.67; Zn 41: -1.47 2.20 2.63; O 76: -3.25 2.21 -0.33", "O": "atom 82", "is": "the most changed O within 4 Å", "neighbours_(and_how_many_O_each_metal_has)": "Ga at 1.90 Å (4 O), Zn at 2.02 Å (4 O), In at 2.10 Å (5 O), Zn at 2.41 Å (5 O)", "from_the_defect_Å": 2.47, "in_the_perfect_film": "Zn at 1.97 Å (4 O), Ga at 2.02 Å (5 O), Zn at 2.10 Å (5 O), In at 2.16 Å (6 O)", "moved_from_there_Å": 0.24, "initial-state_shift_in_r²SCAN_eV": 0.11, "of_which_the_change_from_the_perfect_film_eV": 0.45, "absorption_in_the_perfect_film": {"cross-section_in_Mb_at_every_0.5_eV_from_528_eV": {"r²SCAN, whole hole": "0.00 0.00 0.00 0.00 0.00 0.01 0.05 0.17 0.38 0.60 0.80 0.82 0.85 0.94 0.85 0.71 0.66 0.67 0.65 0.58 0.58 0.71 0.78 0.73 0.69 0.66 0.60 0.57 0.56 0.55 0.53 0.48 0.43 0.44 0.45 0.40 0.34 0.29 0.26 0.25 0.26", "r²SCAN, half a hole": "0.00 0.00 0.00 0.00 0.01 0.05 0.12 0.24 0.40 0.61 0.71 0.73 0.88 1.00 0.90 0.82 0.81 0.80 0.71 0.66 0.73 0.84 0.85 0.86 0.90 0.82 0.74 0.73 0.71 0.69 0.65 0.58 0.57 0.59 0.56 0.49 0.41 0.34 0.31 0.30 0.31", "LAK, whole hole": "0.00 0.00 0.00 0.00 0.00 0.02 0.06 0.20 0.41 0.62 0.79 0.81 0.86 0.87 0.75 0.65 0.65 0.66 0.62 0.55 0.57 0.70 0.76 0.69 0.64 0.62 0.58 0.56 0.55 0.53 0.51 0.47 0.42 0.43 0.44 0.39 0.33 0.28 0.25 0.25 0.26"}, "peaks_in_eV_(and_Mb)": {"r²SCAN, whole hole": "534.5 (0.94), 538.9 (0.78)", "r²SCAN, half a hole": "534.5 (1.00), 539.9 (0.90)", "LAK, whole hole": "534.3 (0.88), 538.9 (0.76)"}, "edge_eV": {"r²SCAN, whole hole": 531.72, "r²SCAN, half a hole": 531.54, "LAK, whole hole": 531.64}, "mean_energy_eV": {"r²SCAN, whole hole": 538.67, "r²SCAN, half a hole": 538.94, "LAK, whole hole": 538.65}}, "absorption_with_the_defect": {"cross-section_in_Mb_at_every_0.5_eV_from_528_eV": {"r²SCAN, whole hole": "0.00 0.00 0.00 0.00 0.00 0.01 0.07 0.27 0.55 0.74 0.82 0.88 0.89 0.82 0.77 0.67 0.58 0.54 0.58 0.60 0.58 0.63 0.71 0.72 0.73 0.66 0.55 0.49 0.47 0.46 0.43 0.42 0.41 0.40 0.40 0.40 0.39 0.35 0.29 0.27 0.30", "r²SCAN, half a hole": "0.00 0.00 0.00 0.00 0.01 0.04 0.16 0.38 0.59 0.71 0.81 0.90 0.92 0.94 0.88 0.80 0.71 0.68 0.68 0.66 0.68 0.77 0.79 0.84 0.90 0.81 0.68 0.62 0.60 0.56 0.54 0.52 0.50 0.50 0.48 0.48 0.45 0.38 0.32 0.32 0.36", "LAK, whole hole": "0.00 0.00 0.00 0.00 0.00 0.01 0.08 0.30 0.57 0.75 0.83 0.87 0.84 0.77 0.71 0.61 0.54 0.53 0.57 0.58 0.56 0.62 0.69 0.70 0.69 0.63 0.54 0.48 0.45 0.43 0.41 0.40 0.40 0.40 0.40 0.39 0.38 0.34 0.28 0.27 0.30"}, "peaks_in_eV_(and_Mb)": {"r²SCAN, whole hole": "533.8 (0.89), 539.9 (0.73)", "r²SCAN, half a hole": "534.4 (0.94), 539.9 (0.90)", "LAK, whole hole": "533.6 (0.87), 539.3 (0.70)"}, "edge_eV": {"r²SCAN, whole hole": 531.46, "r²SCAN, half a hole": 531.22, "LAK, whole hole": 531.41}, "mean_energy_eV": {"r²SCAN, whole hole": 538.52, "r²SCAN, half a hole": 538.65, "LAK, whole hole": 538.49}}, "change_from_the_perfect_film_eV": {"edge": {"r²SCAN, whole hole": -0.25, "r²SCAN, half a hole": -0.32, "LAK, whole hole": -0.23}, "mean energy": {"r²SCAN, whole hole": -0.15, "r²SCAN, half a hole": -0.28, "LAK, whole hole": -0.16}}, "run_times": ["r²SCAN ground state, with core levels and field gradients, in VASP, 2 runs (153 to 154 atoms): 549 to 779 s each on 16 vCPUs (AMD EPYC).", "r²SCAN single point with a core hole, and its absorption at that density, in VASP, 2 runs (153 to 154 atoms): 1,015 to 1,459 s each on 16 vCPUs (AMD EPYC).", "r²SCAN single point with half a core hole, and its absorption at that density, in VASP, 2 runs (153 to 154 atoms): 1,114 to 1,220 s each on 16 vCPUs (AMD EPYC).", "LAK single point with a core hole, and its absorption at that density, in VASP, 2 runs (153 to 154 atoms): 1,560 to 1,882 s each on 16 vCPUs (AMD EPYC).", "LAK ground state, with core levels and field gradients, in VASP, 2 runs (153 to 154 atoms): 378 to 423 s each on 16 vCPUs (AMD EPYC)."]}